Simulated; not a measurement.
{"formula": "KBeVTe3", "space_group": "P2_1/m", "property": "magnetocrystalline anisotropy and orbital moments", "method": {"name": "r²SCAN with spin–orbit coupling, in the projected form, by second variation", "program": "dft", "known_error": "Our tests hardly cover such a crystal, and so don't give its error. r²SCAN has no unique form for spins that can tilt. On 60 random magnets with small cells, in the DFT code but with older PAW data and coarser k-meshes, the spin–orbit part in its multicollinear form, which we trust less, differed from the projected form's by a median of 21%, and had the other sign for 6. In the projected form, second variation came within 10% of self-consistent runs for 56 of the 58 of those that had both."}, "notes": ["These values belong to the calculated collinear order, which may well not be the real one, and another order would have others.", "The anisotropy is for 0 K, and includes the dipolar energy. We haven't tested the orbital moments against measurements.", "An element's sites are numbered as they come in the structure.", "The remaining notes are on the crystal's structure and ground state.", "Without a U, the gap in r²SCAN+rVV10 of a compound with moments on an open d shell can be several times too narrow.", "With spin–orbit coupling a gap in r²SCAN+rVV10 is usually too narrow, so it needn't be nearer the real one than the gap without.", "r²SCAN+rVV10 can choose the wrong magnetic order, or give one to a crystal that really has none."], "caution": "Some of these results are doubtful; see the notes after them.", "values": {"anisotropy_constant_MJ_per_m3": 0.06, "anisotropy_energy_meV_per_magnetic_atom": 0.064, "hard_axis": "[−0.47 0 1]", "direction_is_clear_of_the_known_error": null, "spin_magnetisation_T": 0.14, "orbital_moments_μB": {"spins along [1 0 0.69]": {"V": -0.003, "Te1": 0.013, "Te2": 0.018, "Te3": 0.004}, "spins along b": {"V": -0.014, "Te1": 0.009, "Te2": 0.028, "Te3": 0.007}}}, "structure": {"cell": {"a": 9.393, "b": 4.025, "c": 9.726, "beta": 112.5}, "sites": [["K", "2e", 0.1878, 0.25, 0.2334], ["Be", "2e", 0.0784, 0.25, 0.5939], ["V", "2e", 0.6412, 0.25, 0.1238], ["Te", "2e", 0.1422, 0.25, 0.8578], ["Te", "2e", 0.5361, 0.25, 0.8285], ["Te", "2e", 0.7916, 0.25, 0.4565]], "relaxed_in": "r²SCAN+rVV10", "starting_structure": "a calculated one from the Alexandria database"}, "ground_state": {"method": "r²SCAN+rVV10", "program": "dft", "energy_above_hull_meV_per_atom": 21, "magnetic_order": "ferromagnetic", "kind_of_order_is_decided_in_this_method": false}, "notes_on_the_results": {"notes": ["These values may be far off, even in sign, since it is an insulator whose V has 1 of one spin's d orbitals, and none of the other's, over 80% full.", "Spin–orbit coupling is added to the collinear state by second variation. In r²SCAN the spin moments within atomic spheres are V 2.08, Te1 −0.05, Te2 −0.15 μB. Without spin–orbit coupling, and on a rough k-mesh, the gap is about 0.4 eV.", "The easiest direction comes out as [1 0 0.69]. Spins along b cost 0.06 meV per magnetic atom more, and along [−0.47 0 1], the hardest, 4.42. The barrier between the first two is K = 0.06 MJ/m³. In our tests on insulators semilocal functionals have missed by as much as this K, so which direction is easiest is in some doubt.", "In meV per magnetic atom, the energy along b less that along [1 0 0.69] is made of +0.070 from spin–orbit coupling in second variation and −0.006 from the dipolar fields between the atoms (without a sample's shape). Half the change in each element's spin–orbit energy is K +0.000, Be +0.000, V +0.008, Te +0.074. That splits what two elements cause together equally between them, and would add up to the first part if second order were exact.", "Orbital moments are means over a site's atoms, projected on orthogonalised (Löwdin) atomic orbitals, in second variation, and positive where parallel to the atom's spin.", "The anisotropy field 2|K|/M would be 1.10 T and the hardness 2.00, but no field, magnetic hardness or energy product is given as a value where μ₀M is under 0.2 T.", "The dipolar part is summed over the spin density of the run without spin–orbit coupling. It leaves out each atom's field on itself, taking an atom to be all the points that lie nearest to it.", "In its projected form, r²SCAN sees the spin density only along the direction that is being tested, so a tilt of the spins away from that direction has no exchange field.", "The finest k-mesh has 384 points, with a smearing of 0.05 eV. The directions are compared by their free energies at that smearing. The PAW data and the cutoff, of 429 eV, are the defaults of the DFT code.", "The remaining notes are on the crystal's structure and ground state.", "The magnetic order is undecided, since the lowest states are too close to rank with confidence.", "The gap depends on the order: in r²SCAN+rVV10 and on the same k-points, another state, with opposed spins and no net moment, has a gap that is 0.06 eV wider."]}, "run_times": {"this_property": ["r²SCAN single point (12 atoms, 48 k-points, spin-polarised): 23 s on 4 vCPUs (Intel Xeon).", "NumPy and SciPy, dipolar sum over the spin density: 11 s on 4 vCPUs (Intel Xeon).", "r²SCAN single point with force-theorem magnetic anisotropy, continued from the converged state, 2 runs (12 atoms, 48 k-points, spin-polarised): 74 s and 3.5 min (384-point k-mesh for the non-self-consistent bands) on 4 vCPUs (Intel Xeon).", "Together these used 21 vCPU-minutes."]}}